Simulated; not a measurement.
{"material": "Ta on BP(110)", "family": "semiconductors under one contact", "design": {"semiconductor": "BP", "face": "(110)", "contact": "Ta"}, "name": "Ta on BP(110)", "semiconductor": "BP", "semiconductor_face": "(110)", "contact": "Ta", "contact_structure": "bcc", "contact_space_group": "Im-3m", "spin": "none, so any magnetic order is left out", "terminating_element": null, "segregated_element": null, "method": "Periodic cells of alternating semiconductor and contact, each with two interfaces and its own orientation of the contact, which takes the strain. The learned potential PET-MAD chose each cell's endings and arrangement. Our DFT code then relaxed all but the semiconductor's middle in r²SCAN (PAW, 480 eV). A barrier joins r²SCAN's Fermi level to the bulk's HSE06 band edges through the electrostatic potential in that middle, with spin–orbit coupling in the valence edge. It and the interface energy are means of the cell's two interfaces. The interface energy is against the bulk semiconductor and the strained contact, whose strain energy is the learned potential's, at the chemical potentials given, which are in the middle of any range that is left free, and against the pure element for any added atoms. That with no reservoir has each cell at the potentials that favour it least, of those that the two crystals allow. A relaxation has settled once its forces are under 0.12 eV/Å and the next step promises under 0.03 eV, or once they are under 0.35 eV/Å and two steps have gained under 0.03 eV.", "check_against_measurements": {"summary": "The calculated electron barriers were compared with 84 published values, for cleanly laid metals and a few silicides on 16 semiconductors, and their difference between two semiconductors under one contact was 0.42 eV off (root mean square), or 0.38 eV without two partly finished cases. Diamond, SiC, GaN and ZnO were then set aside, as their barriers had been 0.6 to 1.2 eV off in separate checks of changing the contact, and on the other eleven it was 0.30 eV off, against 0.58 eV for predicting none, with barriers that were 0.16 eV too low on average, and nearly 0.4 eV on ZnS, ZnTe and CdTe. The difference between two contacts on one III–V crystal was worse than predicting none, and so was that between two nitrides or other such compounds on Si or Ge. On Ge, counting a later comparison, six of the seven contacts that were calculated under 0.35 eV measure 0.49 to 0.60. The ordered alloys, InAs, GaSb, AlSb, AlP, BP, BAs, BeTe, CdSe, the polar faces of CdS, compound contacts on any of these but Si and Ge, hole barriers, interface energies and the effect of changing the face are unchecked.", "properties": {"electron barrier": {"bar": "missed, with an error in a change of 0.42 eV, against a bar of 0.40 and 1.50 for predicting no change, once two partly finished cases are counted", "least_change_taken_as_resolved": "0.45 eV"}}, "failed": {"a barrier's change between two contacts on one III–V crystal": "an error in a change of 0.22 eV, against a bar of 0.40 and 0.17 for predicting no change", "a barrier's change between two nitrides or other such compounds on Si or Ge": "an error in a change of 0.36 eV, against a bar of 0.40 and 0.26 for predicting no change"}}, "notes": ["with one cell, the barrier is that of the arrangement found, and another search could give a different one", "every interface is clean and at 0 K; the search lets the outer 3 to 4 Å of each crystal mix, which for a reactive metal can take up most or all of the contact, as that may be only 11 Å thick", "the search is short and can miss the lowest arrangement, and the barriers have no image lowering or band bending", "the k-mesh is shifted to leave out the zone's centre, so states at a band's very edge aren't sampled; a negative barrier means that the Fermi level lies in the band, and its size is rough", "VASP supplied the band edges' small steps from the k-mesh to the true extrema, and the spin–orbit shift"], "electron_barrier_eV": 0.99, "hole_barrier_eV": 0.96, "hse06_band_gap_eV": 1.95, "interface_energy_J_per_m2": 0.56, "interface_energy_with_no_reservoir_J_per_m2": 0.56, "values_are": "means over the cells", "cells_without_a_result": 0, "barrier_standard_error_eV": 0.14, "barrier_standard_error_is": "from the 0.14 eV by which such a contact's cells usually scatter", "chemical_potentials_against_the_elements_eV": {"B": -0.48, "P": -0.48, "Ta": 0.0}, "cells": [{"contact_face": "(110)", "contact_strains_percent": [-3.0, -3.0], "area_angstrom2": 29.0, "formula": "B24P24Ta24", "electron_barrier_eV": 0.99, "hole_barrier_eV": 0.96, "interface_energy_J_per_m2": 0.56, "k_mesh": [6, 6, 1], "largest_force_eV_per_angstrom": 0.095, "relaxation_settled": true, "thickest_mixed_layer_angstrom": 0.0, "contact_atoms": 24, "contact_atoms_over_3.6_angstrom_from_the_semiconductors": 16, "structure_from_the_learned_potential": {"lattice_angstrom": [[3.205, 4.532, 0.0], [-3.205, 4.532, 0.0], [-1.62, 0.005, 33.585]], "species": ["Ta", "Ta", "Ta", "Ta", "Ta", "Ta", "Ta", "Ta", "P", "P", "B", "B", "P", "P", "B", "B", "B", "P", "B", "P", "B", "P", "B", "P", "B", "P", "B", "P", "B", "P", "B", "P", "B", "P", "B", "P", "B", "P", "B", "P", "B", "P", "B", "P", "B", "P", "B", "P", "B", "B", "P", "P", "B", "B", "P", "P", "Ta", "Ta", "Ta", "Ta", "Ta", "Ta", "Ta", "Ta", "Ta", "Ta", "Ta", "Ta", "Ta", "Ta", "Ta", "Ta"], "cartesian_positions_angstrom": [[0.008, 7.922, -13.204], [0.008, 3.39, -13.204], [1.611, 5.661, -13.099], [-1.593, 5.661, -13.099], [1.609, 3.387, -10.878], [-1.596, 3.387, -10.878], [0.008, 1.12, -10.638], [0.008, 5.652, -10.638], [0.006, 7.978, -8.865], [0.006, 3.445, -8.865], [-1.597, 6.735, -8.843], [1.608, 6.735, -8.843], [-1.598, 5.671, -7.226], [1.607, 5.672, -7.225], [0.004, 0.012, -7.197], [0.005, 4.544, -7.197], [1.604, 2.269, -5.608], [0.002, 7.931, -5.606], [-1.599, 2.27, -5.607], [0.003, 3.4, -5.606], [0.0, 0.0, -4.006], [-1.602, 5.665, -4.006], [0.0, 4.532, -4.006], [1.602, 5.665, -4.006], [1.602, 2.266, -2.403], [0.0, 7.931, -2.403], [1.602, 6.798, -2.403], [0.0, 3.399, -2.403], [3.205, 4.532, -0.801], [-1.602, 5.665, -0.801], [0.0, 4.532, -0.801], [1.602, 5.665, -0.801], [1.602, 2.266, 0.801], [0.0, 7.931, 0.801], [-1.602, 2.266, 0.801], [0.0, 3.399, 0.801], [0.0, 0.0, 2.403], [-1.602, 5.665, 2.403], [0.0, 4.532, 2.403], [1.602, 5.665, 2.403], [1.602, 2.266, 4.006], [0.0, 7.931, 4.006], [1.602, 6.798, 4.006], [0.0, 3.399, 4.006], [-0.004, -0.0, 5.609], [-1.605, 5.662, 5.606], [-0.002, 4.53, 5.61], [1.599, 5.664, 5.606], [-1.605, 2.274, 7.2], [1.6, 2.273, 7.198], [-0.003, 7.933, 7.227], [-0.002, 3.401, 7.228], [-0.005, 8.996, 8.844], [-0.005, 4.464, 8.844], [1.597, 5.703, 8.866], [-1.607, 5.703, 8.866], [1.598, 3.381, 10.642], [-1.606, 3.381, 10.642], [-0.006, 1.119, 10.88], [-0.006, 5.651, 10.88], [-0.006, 7.929, 13.104], [-0.006, 3.397, 13.104], [1.596, 5.66, 13.208], [-1.608, 5.66, 13.208], [-1.609, 3.396, 15.587], [-0.007, 5.662, 15.572], [-0.007, 1.13, 15.572], [1.596, 3.396, 15.587], [-0.008, 7.928, 18.019], [-1.61, 5.663, 18.003], [1.595, 5.663, 18.003], [-0.008, 3.396, 18.019]]}, "structure_relaxed_in_r2scan": {"lattice_angstrom": [[3.205, 4.532, 0.0], [-3.205, 4.532, 0.0], [-1.61, 0.013, 33.562]], "species": ["Ta", "Ta", "Ta", "Ta", "Ta", "Ta", "Ta", "Ta", "P", "P", "B", "B", "P", "P", "B", "B", "B", "P", "B", "P", "B", "P", "B", "P", "B", "P", "B", "P", "B", "P", "B", "P", "B", "P", "B", "P", "B", "P", "B", "P", "B", "P", "B", "P", "B", "P", "B", "P", "B", "B", "P", "P", "B", "B", "P", "P", "Ta", "Ta", "Ta", "Ta", "Ta", "Ta", "Ta", "Ta", "Ta", "Ta", "Ta", "Ta", "Ta", "Ta", "Ta", "Ta"], "cartesian_positions_angstrom": [[0.003, 7.901, -13.229], [0.003, 3.369, -13.229], [1.605, 5.633, -13.136], [-1.599, 5.633, -13.136], [1.604, 3.368, -10.861], [-1.6, 3.368, -10.861], [0.002, 1.096, -10.66], [0.002, 5.628, -10.66], [0.001, 7.983, -8.854], [0.001, 3.451, -8.854], [-1.601, 6.726, -8.849], [1.603, 6.726, -8.849], [-1.602, 5.672, -7.227], [1.603, 5.672, -7.227], [0.0, 0.012, -7.202], [0.0, 4.544, -7.202], [1.603, 2.268, -5.611], [0.001, 7.931, -5.608], [-1.602, 2.268, -5.611], [0.001, 3.398, -5.608], [0.0, 0.0, -4.006], [-1.602, 5.665, -4.006], [0.0, 4.532, -4.006], [1.602, 5.665, -4.006], [1.602, 2.266, -2.403], [0.0, 7.931, -2.403], [1.602, 6.798, -2.403], [0.0, 3.399, -2.403], [3.205, 4.532, -0.801], [-1.602, 5.665, -0.801], [0.0, 4.532, -0.801], [1.602, 5.665, -0.801], [1.602, 2.266, 0.801], [0.0, 7.931, 0.801], [-1.602, 2.266, 0.801], [0.0, 3.399, 0.801], [0.0, 0.0, 2.403], [-1.602, 5.665, 2.403], [0.0, 4.532, 2.403], [1.602, 5.665, 2.403], [1.602, 2.266, 4.006], [0.0, 7.931, 4.006], [1.602, 6.798, 4.006], [0.0, 3.399, 4.006], [0.0, 0.001, 5.612], [-1.603, 5.665, 5.609], [-0.0, 4.534, 5.611], [1.603, 5.664, 5.608], [-1.602, 2.278, 7.203], [1.601, 2.279, 7.204], [-0.0, 7.937, 7.229], [-0.001, 3.406, 7.228], [-0.003, 8.993, 8.851], [-0.003, 4.461, 8.851], [1.6, 5.718, 8.856], [-1.605, 5.718, 8.856], [1.6, 3.367, 10.661], [-1.605, 3.367, 10.661], [-0.003, 1.108, 10.862], [-0.003, 5.64, 10.862], [-0.003, 7.907, 13.137], [-0.003, 3.375, 13.137], [1.599, 5.643, 13.23], [-1.606, 5.643, 13.23], [-1.607, 3.378, 15.587], [-0.004, 5.649, 15.585], [-0.004, 1.117, 15.585], [1.598, 3.378, 15.587], [-0.005, 7.916, 17.979], [-1.607, 5.646, 17.977], [1.598, 5.646, 17.977], [-0.005, 3.384, 17.979]]}}], "run_times": ["structure search with the learned potential PET-MAD, 2 runs (72 to 108 atoms): 534 to 711 s each on 16 vCPUs (AMD EPYC).", "r²SCAN relaxation in our DFT code (72 atoms): 79 s on 16 vCPUs (AMD EPYC).", "r²SCAN single point in our DFT code (72 atoms): 236 s on 16 vCPUs (Intel Xeon)."]}